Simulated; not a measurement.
{"formula": "Y3Fe", "space_group": "Pnma", "property": "orbital make-up of the electronic states", "method": {"name": "r²SCAN, with Löwdin's projections of the states", "program": "our DFT code", "known_error": "In our tests on 61 crystals, our DFT code and VASP agreed within 0.05 eV on a centre and 1 point on a share nine times in ten, but another choice of orbitals often changes a share by 10 to 60% of itself, and typically moves a centre by 0.1 eV, or by 0.3 for an early metal's d and 0.7 for a metal's p."}, "notes": ["Our DFT code projects the states on free atoms' orbitals, made orthogonal by Löwdin's method, and our own script averages over energy, so counts and shares are approximate.", "A shell's centre is the mean energy of the middle 80% of its filled states, over all its element's atoms, and its marks are the means around their 10% and 90% points. Its count includes its share of the bonds, so a formally empty shell has one too.", "Energies are from the Fermi level, and states are counted down to −12 eV, or −17 for Y 4d. A shell may have gaps between its marks, so its centre is a mean and needn't be a level. Weight in a distant band can pull a mark far out, and the centre too.", "Densities of states are of both spins, and are converged to about 5%, except beside narrow peaks and in dips. Those at the Fermi level are averaged over about 0.1 eV, so beside a steep edge they take in its tail.", "The rest of the states lies in shells that aren't named, such as most elements' outer s, or in no orbital, as between the atoms. Most metals' empty p shells aren't projected on, so their neighbours' counts and shares take in part of that weight.", "The d shell of Y is wide enough to take in part of the neighbours' states, so its weight in the filled states and at the Fermi level can be too high.", "The remaining notes are on the crystal's structure and ground state.", "r²SCAN puts the magnetic metals Cr, Fe and Co too low in energy beside many of their compounds, so one that has been made can seem unstable, most of all where that element is among its competing phases.", "r²SCAN can give a metal moments that are too large, or that the real one lacks, and can choose the wrong order."], "values": {"filled_shells": {"Y 4d": {"electrons_per_atom": 2.1, "centre_eV": -1.19, "lower_mark_eV": -2.7, "upper_mark_eV": -0.2}, "Fe 3d": {"electrons_per_atom": 6.8, "centre_eV": -2.11, "lower_mark_eV": -2.9, "upper_mark_eV": -0.5}}, "states_at_the_fermi_level_per_eV_per_atom": 0.97, "mean_states_per_eV_per_atom_in_ranges_from_the_fermi_level": {"−1.5 to 0 eV": 1.21, "−0.3 to 0 eV": 1.17, "0 to 0.3 eV": 0.97, "0 to 1.5 eV": 1.22}, "shares_at_the_fermi_level_percent": {"Y 4d": 67, "Fe 3d": 17, "the rest": 15}, "states_at_the_fermi_level_per_eV_per_atom_of_its_element": {"Y 4d": 0.88, "Fe 3d": 0.68}}, "structure": {"cell": {"a": 7.265, "b": 9.333, "c": 6.455}, "sites": [["Y", "4c", 0.0437, 0.25, 0.1281], ["Y", "8d", 0.1781, 0.0625, 0.6704], ["Fe", "4c", 0.389, 0.25, 0.9631]], "relaxed_in": "r²SCAN", "starting_structure": "a calculated one from the Alexandria database"}, "ground_state": {"method": "r²SCAN", "program": "our DFT code", "energy_above_hull_meV_per_atom": 132, "magnetic_order": "antiferromagnetic"}, "notes_on_the_results": {"notes": ["Within 1.5 eV of the Fermi level the density of states, per eV and atom and averaged over about 0.1 eV, is highest (2.22) at −0.75 eV. It stays above half of that from −0.93 to −0.53 eV. Within 1.5 eV of the Fermi level it is lowest (0.68) at the lower end of that range."]}, "run_times": {"this_property": ["Our DFT code, r²SCAN single point with density of states (16 atoms, 120 k-points, 630-point k-mesh for the density of states, spin-polarised): 3.8 min on 16 vCPUs (AMD EPYC)."]}}